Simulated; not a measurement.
{"formula": "NH4Fe(SO4)2·2H2O", "space_group": "P1", "property": "relaxed structure and formation energy", "method": {"name": "r²SCAN+U+rVV10 (U = 2.5 eV on Fe)", "program": "dft", "known_error": "On molecular and organic crystals with hydrogen in our tests, none with a Hubbard U, it put 14 formation energies 0.1 eV per atom below their measured enthalpies, and made volumes 5% too small, on average. Its competing phases and elements may have used any of our builds. Put on one zero, their energies agreed within 0.13 meV per atom in nine of ten, but about one magnetic run in fifty ended in another state."}, "notes": ["The hull is built from a list of measured and predicted phases of these elements, in the same method. Most of those were relaxed by a learned potential and then loosely by DFT, which in a few left the potential's cell as it was.", "The energies of the metals with a U, and of O₂, F₂ and Cl₂, each have a shift that is fitted to measured formation enthalpies.", "The formation energy leaves out zero-point energy, which matters with so much hydrogen, and in our tests those of compounds rich in N–H bonds lay 0.06 to 0.19 eV per atom below their measured enthalpies.", "A label such as H1 counts that element's sites, in the structure's order.", "Our list of phases has no other structure of this formula, so none was compared.", "In our tests on oxides, the gap in r²SCAN with a U missed measured ones by 0.5 eV on average, and was about as often too wide as too narrow.", "r²SCAN+U+rVV10 can choose the wrong magnetic order, or give one to a crystal that really has none."], "caution": "Some of these results are doubtful; see the notes after them.", "structure": {"cell": {"a": 4.499, "b": 5.584, "c": 8.531, "alpha": 100.54, "beta": 97.92, "gamma": 97.21}, "sites": [["N", "1a", 0.0251, -0.0022, -0.0034], ["H", "1a", 0.0511, 0.6465, 0.6637], ["H", "1a", 0.1041, 0.1714, 0.0645], ["H", "1a", 0.2001, 0.8971, 0.0027], ["H", "1a", 0.3751, 0.6919, 0.6046], ["H", "1a", 0.6422, 0.3025, 0.3947], ["H", "1a", 0.8491, 0.9144, 0.0423], ["H", "1a", 0.9556, 0.0106, 0.8794], ["H", "1a", 0.9574, 0.3472, 0.328], ["Fe", "1a", 0.0098, 0.9972, 0.4948], ["S", "1a", 0.4038, 0.7022, 0.2594], ["S", "1a", 0.61, 0.2925, 0.7298], ["O", "1a", 0.1916, 0.7609, 0.6203], ["O", "1a", 0.2094, 0.895, 0.3061], ["O", "1a", 0.2277, 0.4554, 0.2374], ["O", "1a", 0.3652, 0.265, 0.5833], ["O", "1a", 0.5202, 0.7458, 0.1154], ["O", "1a", 0.4875, 0.2455, 0.8699], ["O", "1a", 0.6543, 0.726, 0.4011], ["O", "1a", 0.7848, 0.5389, 0.7507], ["O", "1a", 0.8079, 0.0983, 0.6833], ["O", "1a", 0.8185, 0.2294, 0.3687]], "relaxed_in": "r²SCAN+U+rVV10 (U = 2.5 eV on Fe)", "before_relaxation": {"source": "a calculated one from the Materials Project", "space_group": "P1", "cell": {"a": 4.588, "b": 5.793, "c": 8.708, "alpha": 100.77, "beta": 98.51, "gamma": 97.39}, "sites": [["N", "1a", 0, 0, 0], ["H", "1a", 0.0526, 0.6534, 0.6586], ["H", "1a", 0.0892, 0.1655, 0.0708], ["H", "1a", 0.1629, 0.8929, 0.003], ["H", "1a", 0.3827, 0.7212, 0.6164], ["H", "1a", 0.6363, 0.2759, 0.3753], ["H", "1a", 0.8224, 0.9228, 0.0444], ["H", "1a", 0.9312, 0.0206, 0.8856], ["H", "1a", 0.9631, 0.3429, 0.3314], ["Fe", "1a", 0.0088, 0.997, 0.4946], ["S", "1a", 0.4028, 0.7, 0.2627], ["S", "1a", 0.6109, 0.2983, 0.7206], ["O", "1a", 0.1934, 0.778, 0.6272], ["O", "1a", 0.2165, 0.8883, 0.3136], ["O", "1a", 0.2332, 0.4593, 0.2467], ["O", "1a", 0.353, 0.2622, 0.5816], ["O", "1a", 0.4964, 0.7396, 0.1151], ["O", "1a", 0.5107, 0.2698, 0.8664], ["O", "1a", 0.6658, 0.7283, 0.3965], ["O", "1a", 0.7829, 0.5351, 0.7282], ["O", "1a", 0.7988, 0.1038, 0.676], ["O", "1a", 0.8229, 0.2166, 0.3602]]}}, "values": {"formation_energy_eV_per_atom": -1.238, "energy_above_hull_meV_per_atom": 8, "band_gap_eV": 2.34, "gap_is_direct": false, "least_direct_gap_eV": 2.54, "density_g_per_cm3": 2.43, "volume_Å3_per_atom": 9.37, "magnetic_order": "ferromagnetic", "kind_of_order_is_decided_in_this_method": false, "net_moment_μB_per_formula_unit": 5.0, "dimensions_of_bonding": 1, "is_polar": true, "nearest_neighbours_Å": {"H–O": 0.97, "N–H": 1.02, "S–O": 1.44, "Fe–O": 1.98}, "neighbours": {"N": "4 H (2 at 1.02 and 2 at 1.03 Å)", "H1 and H8": "1 O at 0.99 to 1.00 Å, facing 1 O at 1.60 to 1.64 Å (O–H···O 161 to 162°)", "H2, H3, H6 and H7": "1 N at 1.02 to 1.03 Å, facing 1 O at 1.89 to 1.98 Å (N–H···O 155 to 177°)", "H4": "1 O at 0.97 Å, facing 1 O at 2.30 Å (O–H···O 127°)", "H5": "1 O at 0.97 Å, facing 1 O at 2.19 Å (O–H···O 131°)", "Fe": "6 O at 1.98 to 2.03 Å [FeO₆ octahedron, angles 86 to 94°]", "S1 and S2": "4 O at 1.44 to 1.52 Å", "O1 and O10": "2 H at 0.97 to 1.00 Å (110° apart) and 1 Fe at 2.03 Å", "O2, O4, O7 and O9": "1 S at 1.50 to 1.52 Å and 1 Fe at 1.98 to 2.02 Å (S–O–Fe 130 to 135°)", "O3, O5, O6 and O8": "1 S at 1.44 to 1.47 Å"}, "lowest_mixture_of_other_formulas": [{"formula": "NH4Fe(SO4)2", "space_group": "R3", "share_of_atoms": 0.519, "formation_energy_eV_per_atom": -1.305, "structure_is_from": "the Materials Project"}, {"formula": "(H3O)4(SO4)2·9H2O", "space_group": "Cm", "share_of_atoms": 0.229, "formation_energy_eV_per_atom": -1.154, "structure_is_from": "the Materials Project"}, {"formula": "(NH4)2Fe(SO4)2·6H2O", "space_group": "P2_1/c", "share_of_atoms": 0.169, "formation_energy_eV_per_atom": -1.121, "structure_is_from": "the Materials Project"}, {"formula": "FeSO4·H2O", "space_group": "C2/c", "share_of_atoms": 0.078, "formation_energy_eV_per_atom": -1.474}, {"formula": "N2", "share_of_atoms": 0.004}], "energy_above_that_mixture_meV_per_atom": 8}, "notes_on_the_results": {"notes": ["DFT reaches this structure both by itself and after a learned potential has taken the relaxation's first steps. No distortion of lower symmetry was looked for, except any that an order of spins or orbitals brings, so the crystal may be unstable against one.", "Another state ties with parallel spins, which are shown by convention.", "The lowest orders that were compared lie within 1 meV per magnetic atom of each other, so in this method the crystal would order only below about 10 K, if at all, unless other pairs of spins couple more strongly.", "Through its 6 O, Fe shares corners with 4 S. Through its 4 O, each S shares corners with 2 Fe. That count leaves out N.", "The strongest bonds, judged by their lengths, form chains and separate NH₄ groups, and the shortest contact between those is H–O at 1.60 Å. That joins two of one kind of part, and not parts of different kinds. Between atoms other than H it is O–O at 2.57 Å.", "The formation energy is relative to N₂ molecules, H₂ molecules, Fe's fitted energy, orthorhombic S₈ and O₂'s fitted energy.", "The magnetic order is undecided, since the lowest states are too close to rank with confidence.", "The gap depends on the order: in r²SCAN+U+rVV10 and on the same k-points, another state, with opposed spins and no net moment, has a gap that is 0.06 eV wider.", "Occupations of the d shells' natural orbitals, out of 1 for each spin, with U = 2.5 eV on Fe: Fe, majority 1.00 × 3, 0.99 × 2 and minority 0.25, 0.22, 0.11, 0.07, 0.05.", "The band gap runs from the top of the valence bands at the zone-boundary point k = (0, 0, 0.5) in the majority spin to the bottom of the conduction bands at the zone-boundary point k = (0, 0.5, 0) in the other. The least direct gap within one spin lies at the zone-boundary point k = (0, 0.5, −0.5). Here k is in the reciprocal axes of the conventional cell."]}, "run_times": {"relaxation_and_ground_state": ["The learned potential PET-OMat, first guess at the structure, which DFT may not use (22 atoms): 14 s on 4 vCPUs (Intel Xeon).", "r²SCAN+U+rVV10 single point, 16 runs: from 6 s (22 atoms, 48 k-points, light settings) to 23 s (22 atoms, 48 k-points, spin-polarised) on 16 vCPUs, summing to 3.4 min.", "r²SCAN+U+rVV10 relaxation, 7 runs (spin-polarised): from 16 s (22 atoms, 30 k-points, 8 steps) to 2.0 min (44 atoms, 112 k-points, 2 steps) on 16 vCPUs, summing to 7.2 min.", "r²SCAN+U+rVV10 search for the lowest filling of the orbitals (22 atoms, 18 k-points, spin-polarised, light settings): 30 s on 4 vCPUs (Intel Xeon).", "r²SCAN+U+rVV10 single point with band energies, 2 runs (22 atoms, 224 k-points, spin-polarised): 54 s (bands at 59 k-points) and 66 s (bands at 180 k-points) on 16 vCPUs (Intel Xeon).", "Together these used 3.4 vCPU-hours."]}}